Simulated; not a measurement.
{"formula": "Zr3CoAl3Ge2", "space_group": "P-62m", "property": "relaxed structure and formation energy", "method": {"name": "r²SCAN", "program": "dft", "known_error": "On magnetic metals in our tests, it missed measured formation enthalpies by 0.08 eV per atom and volumes by 2% on average. Its competing phases and elements may have used any of our builds. Put on one zero, their energies agreed within 0.13 meV per atom in nine of ten, but about one magnetic run in fifty ended in another state."}, "notes": ["A learned potential took the relaxation's first steps, and DFT finished it. No distortion of lower symmetry was looked for, except any that an order of spins or orbitals brings, so the crystal may be unstable against one.", "The hull is built from a list of measured and predicted phases of these elements, in the same method. Most of those were relaxed by a learned potential and then loosely by DFT, which in a few left the potential's cell as it was.", "In our tests the cohesive energies of 22 transition metals missed by 0.4 eV per atom on average, and a compound carries its elements' errors in proportion.", "The states at the Fermi level are averaged over about 0.1 eV.", "Our list of phases has no other structure of this formula, so none was compared.", "r²SCAN puts the magnetic metals Cr, Fe and Co too low in energy beside many of their compounds, so one that has been made can seem unstable, most of all where that element is among its competing phases. In our tests, the formation energies of CoSb, Co₂P, Zr₂Co, HfCo₂, FeGe, FeSi and Cr₃Si lay about 0.1 to 0.2 eV per atom above measured ones, but those of Pt's alloys with Cr or Fe (CrPt₃, FePt, FePt₃ and Fe₃Pt) lay about as far below.", "r²SCAN can give a metal moments that are too large, or that the real one lacks, and can choose the wrong order."], "values": {"formation_energy_eV_per_atom": -0.691, "energy_above_hull_meV_per_atom": 22, "cohesive_energy_eV_per_atom": 5.17, "band_gap_eV": 0.0, "states_at_fermi_level_per_eV_per_atom": 0.38, "unenhanced_sommerfeld_coefficient_mJ_per_K2_per_mol_of_atoms": 0.91, "density_g_per_cm3": 6.1, "volume_Å3_per_atom": 16.91, "magnetic_order": "ferromagnetic", "kind_of_order_is_decided_in_this_method": true, "net_moment_μB_per_formula_unit": 1.54, "dimensions_of_bonding": 3, "is_polar": false, "nearest_neighbours_Å": {"Co–Al": 2.5, "Zr–Co": 2.62, "Al–Ge": 2.64}, "neighbours": {"Zr": "1 Co at 2.62 Å, 4 Ge at 2.85 Å, 6 Al (4 at 3.00 and 2 at 3.19 Å) and 4 Zr at 3.59 Å", "Co": "6 Al at 2.50 Å and 3 Zr at 2.62 Å", "Al": "2 Co at 2.50 Å, 2 Ge at 2.64 Å, 2 Al at 2.72 Å and 6 Zr (4 at 3.00 and 2 at 3.19 Å)", "Ge": "3 Al at 2.64 Å and 6 Zr at 2.85 Å"}, "shortest_distances_of_other_pairs_Å": {"Ge–Ge": 3.88, "Co–Co": 3.9}, "lowest_mixture_of_other_formulas": [{"formula": "Zr5Ge4", "space_group": "P4_12_12", "share_of_atoms": 0.5, "formation_energy_eV_per_atom": -0.921, "structure_is_from": "the Materials Project"}, {"formula": "ZrCoAl5", "space_group": "P4/mmm", "share_of_atoms": 0.389, "formation_energy_eV_per_atom": -0.494, "structure_is_by_analogy": true}, {"formula": "CoAl", "space_group": "Pm-3m", "share_of_atoms": 0.111, "formation_energy_eV_per_atom": -0.537, "structure_is_from": "the Materials Project"}], "energy_above_that_mixture_meV_per_atom": 22}, "structure": {"cell": {"a": 6.715, "c": 3.896}, "sites": [["Zr", "3f", 0.3899, 0, 0], ["Co", "1a", 0, 0, 0], ["Al", "3g", 0.766, 0, 0.5], ["Ge", "2d", "1/3", "2/3", 0.5]], "relaxed_in": "r²SCAN", "before_relaxation": {"source": "a calculated one from the Alexandria database", "space_group": "P-62m", "cell": {"a": 6.744, "c": 3.906}, "sites": [["Zr", "3f", 0.3929, 0, 0], ["Co", "1a", 0, 0, 0], ["Al", "3g", 0.7669, 0, 0.5], ["Ge", "2d", "1/3", "2/3", 0.5]]}}, "notes_on_the_results": {"notes": ["The formation energy is relative to ω-Zr (lower in r²SCAN than its usual form), ferromagnetic fcc Co (lower in r²SCAN than its usual form), fcc Al and diamond Ge."]}, "run_times": {"relaxation_and_ground_state": ["The learned potential PET-OMat, first guess at the structure, which DFT may not use (9 atoms): 17 s on 4 vCPUs (AMD EPYC).", "r²SCAN single point, 8 runs (9 atoms): from 9 s (243 k-points, light settings) to 37 s (832 k-points, spin-polarised) on 4 vCPUs (AMD EPYC), summing to 2.3 min.", "r²SCAN single point, 4 runs (spin-polarised): from 17 s (18 atoms, 162 k-points, light settings) to 76 s (36 atoms, 208 k-points) on 16 vCPUs (AMD EPYC), summing to 3.2 min.", "r²SCAN relaxation (9 atoms, 360 k-points, spin-polarised, 5 steps): 13 s on 16 vCPUs (AMD EPYC).", "r²SCAN single point (18 atoms, 180 k-points, spin-polarised, light settings): 59 s on 16 vCPUs (AMD EPYC).", "r²SCAN single point (18 atoms, 135 k-points, spin-polarised, light settings): 68 s on 4 vCPUs (AMD EPYC).", "r²SCAN single point with band energies (9 atoms, 832 k-points, bands at 144 k-points, spin-polarised): 27 s on 16 vCPUs (AMD EPYC).", "Together these used 92 vCPU-minutes."]}}